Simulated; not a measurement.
{"formula": "Ba4InIr3O12", "space_group": "C2/m", "property": "electric field gradients and quadrupole couplings", "method": {"name": "r²SCAN", "program": "dft", "known_error": "These runs use the DFT code's usual PAW data, as the ground state did."}, "notes": ["The gradients are for atoms at rest. Vzz is the tensor's principal value of largest size. A coupling is the size of eQVzz/h, for the isotope's tabulated quadrupole moment Q (Stone, IAEA, INDC(NDS)-0833, 2021). A site's number counts its element's sites in the structure's order.", "Spin–orbit coupling is left out, which can move the gradients at and beside In and Ir. In our tests it moved some heavy elements' by next to nothing, and Bi's in Bi₂Se₃ by over half.", "The gradients are those of the magnetic state, whose order, uneven filling of the orbitals or slight distortion can give a site a gradient or an asymmetry that the structure's symmetry forbids. Where it makes a site's atoms differ, the largest is given. An NQR line leaves out the hyperfine field of that order, which would split it.", "The gradient at Ir depends on how its open d shell is filled, which spin–orbit coupling, left out here, can change. In our tests on four salts of Fe with nearly degenerate d orbitals, the splittings were mostly 1.6 to 3 times too large.", "The remaining notes are on the crystal's structure and ground state.", "Without a U, r²SCAN can turn an insulating oxide or halide with moments into a metal.", "The magnetic orders were compared without spin–orbit coupling, which is strong on Ir, and can change which is lowest.", "r²SCAN can give a metal moments that are too large, or that the real one lacks, and can choose the wrong order."], "values": {"sites": {"Ba1": {"Vzz_1e21_V_per_m2": 7.27, "asymmetry": 0.19, "isotope": "137Ba", "quadrupole_coupling_size_MHz": 41.5, "highest_NQR_line_MHz": 20.9}, "Ba2": {"Vzz_1e21_V_per_m2": 4.8, "asymmetry": 0.02, "isotope": "137Ba", "quadrupole_coupling_size_MHz": 27.4, "highest_NQR_line_MHz": 13.7}, "In": {"Vzz_1e21_V_per_m2": 0.85, "asymmetry": 0.47, "isotope": "115In", "quadrupole_coupling_size_MHz": 15.9, "highest_NQR_line_MHz": 2.61}, "Ir1": {"Vzz_1e21_V_per_m2": 29.3, "asymmetry": 0.15, "Vzz_axis": "at 49° to its shortest bond (to O)", "isotope": "191Ir", "quadrupole_coupling_size_MHz": 578, "highest_NQR_line_MHz": 290}, "Ir2": {"Vzz_1e21_V_per_m2": 19.3, "asymmetry": 0.34, "Vzz_axis": "at 46° to its shortest bond (to O)", "isotope": "191Ir", "quadrupole_coupling_size_MHz": 382, "highest_NQR_line_MHz": 194}, "O1": {"Vzz_1e21_V_per_m2": 12.0, "asymmetry": 0.19, "isotope": "17O", "quadrupole_coupling_size_MHz": 7.43, "highest_NQR_line_MHz": 2.21}, "O2": {"Vzz_1e21_V_per_m2": -11.2, "asymmetry": 0.03, "isotope": "17O", "quadrupole_coupling_size_MHz": 6.94, "highest_NQR_line_MHz": 2.08}, "O3": {"Vzz_1e21_V_per_m2": 10.9, "asymmetry": 0.2, "isotope": "17O", "quadrupole_coupling_size_MHz": 6.73, "highest_NQR_line_MHz": 2.0}, "O4": {"Vzz_1e21_V_per_m2": -8.7, "asymmetry": 0.13, "isotope": "17O", "quadrupole_coupling_size_MHz": 5.39, "highest_NQR_line_MHz": 1.61}}}, "structure": {"cell": {"a": 10.159, "b": 5.792, "c": 10.41, "beta": 111.26}, "sites": [["Ba", "4i", 0.1295, 0, 0.3806], ["Ba", "4i", 0.2833, 0, 0.8658], ["In", "2a", 0, 0, 0], ["Ir", "2d", 0, 0.5, 0.5], ["Ir", "4i", 0.4223, 0, 0.2395], ["O", "4i", 0.2251, 0, 0.1041], ["O", "4i", 0.3765, 0, 0.6153], ["O", "8j", 0.0212, 0.2584, 0.8623], ["O", "8j", 0.1231, 0.2695, 0.6369]], "relaxed_in": "r²SCAN", "starting_structure": "a guess, made by putting other elements into another crystal's structure, and relaxing or resizing it with learned potentials"}, "ground_state": {"method": "r²SCAN", "program": "dft", "energy_above_hull_meV_per_atom": 0, "magnetic_order": "antiferromagnetic"}, "notes_on_the_results": {"notes": ["By Löwdin's projections in the DFT code, Ir1's d orbitals hold 7.09 electrons, and dxy + dx²−y² − (dxz + dyz)/2 − dz² is +0.47, with z along the axis of Vzz; Ir2's d orbitals hold 6.93 electrons, and dxy + dx²−y² − (dxz + dyz)/2 − dz² is +0.29, with z along the axis of Vzz. These counts move charge from anions to cations, so they compare only between sites with like neighbours, and to about 0.03 electron. A positive imbalance makes Vzz more positive, but uneven p orbitals, which aren't counted, often outweigh it.", "The gradient at Ir1 and Ir2 is less sure than the known error says.", "At Ba1, Ba2, In, O1, O2, O3 and O4, a coarser mesh of k-points may change the gradient by up to a quarter, or by 0.04 × 10²¹ V/m² where it is small.", "The remaining notes are on the crystal's structure and ground state.", "The ground state's Fermi level lies about 0.4 eV below a gap of about 0.3 eV, with 4 holes between them for every 40 atoms.", "We don't give the band gap with spin–orbit coupling, which is in doubt."]}, "run_times": {"this_property": ["r²SCAN single point with electric field gradients (40 atoms, 192 k-points, spin-polarised): 1.9 min on 16 vCPUs (Intel Xeon).", "r²SCAN single point with electric field gradients on a coarser k-mesh as a check (40 atoms, 98 k-points, spin-polarised): 99 s on 16 vCPUs (Intel Xeon).", "r²SCAN single point (40 atoms, 200 k-points, spin-polarised): 2.6 min on 16 vCPUs (AMD EPYC).", "Together these used 99 vCPU-minutes."]}}